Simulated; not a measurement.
{"fragment": "SiHCl3", "formula": "SiHCl3", "covered_by": "Ru*, 16 in the cell, or 16.5 a nm²", "face": "CsCl-type RuSi(110)", "about": "Part of a network of reactions for the thermal atomic layer deposition of RuSi on itself. The slab was cut from the crystal at rev-vdW-DF2's lattice (a = 2.931 Å), and is 6.3 Å thick, with its lowest 50% of atoms held and Ru and Si outermost. In rev-vdW-DF2 it had the lowest surface energy of 8 endings of 5 low-index faces that aren't polar, each in its smallest cell, at chemical potentials midway between those of the film's equilibria with its two neighbouring solids. In rev-vdW-DF2's tests of this slab with Cl, CO and an adatom, a finer k-mesh than the energies' moved an energy of adsorption by up to 0.03 eV (1.5%), a wider cell (where the site was the same) by 0.02 eV (1.1%), and more held layers by 0.04 eV (2.2%), where the percentages are of those energies' mean size. The film is taken to be this form of the crystal, though it may grow in another, or be amorphous.", "method": "Plane-wave PAW DFT in our DFT code. rev-vdW-DF2 made the structures and vibrations, from starts that learned potentials proposed, and r²SCAN+rVV10, optB88-vdW and RPBE are single points on those structures. optB88-vdW is close kin to rev-vdW-DF2, so their agreement shows little. RPBE has no dispersion, so it binds large fragments too weakly, to the slab and to each other. A star marks what is adsorbed. Energies are electronic, with no zero-point energy unless they say so. PET-MAD ran with D3 dispersion. The slab is Ru32Si32, with its lowest 32 atoms held, in a cell of 0.97 nm² by 27.5 Å, with a dipole correction. Its k-mesh is 2×2 shifted for structures and 3×3 for energies, which are extrapolated from a Gaussian smearing of 0.2 eV. Each energy had a search for lower electronic states. rev-vdW-DF2's also tested for a magnet, and the other methods have spin only where it found one. But r²SCAN+rVV10, which favours magnets, was tried with spin on this layer in any case. In a bond or a structure the slab's atoms are marked (s) and the layer's (l), and z is from the slab's highest atom under the layer alone. Atoms count as bonded within 1.22 times the sum of their covalent radii plus 0.1 Å, and hollows of different stacking aren't told apart. Wavenumbers are with the slab held still, so by the reduced mass the stretch of a bond to one of its atoms is too low, by up to about half where that atom is much the lighter. The layer is held still too, so the stretch of a heavy atom's bond to one of its light atoms can be several times too low. The layer serves as the surface. Its atoms stay near their places in the lowest arrangement found in which all touch the slab, and none of the slab's moves by over about 1.8 Å. Each energy is taken against that layer alone. Whatever the equation names is added to the whole layer. Whether such a layer would form, or last at a process's temperature, isn't tested here.", "the_layer_alone_in_rev-vdW-DF2": {"copies_by_their_bonds": {"Ru to 2 Ru and 2 Si": 8, "Ru to 2 Ru": 8}, "contacts_of_bonding_length_between_copies": {"Ru–Ru": 44}}, "known_errors": ["Against 9 binding energies of H, O and small molecules on Ru, Rh and Ir, derived from measurements, the mean absolute error was 0.33 eV (29% of the mean size) in rev-vdW-DF2, 0.49 (43%) in r²SCAN+rVV10, 0.33 (29%) in optB88-vdW and 0.29 (25%) in RPBE. In rev-vdW-DF2, all of them were too strong. RPBE's error is mostly that of NH₃ and two alkanes, which it binds too weakly or not at all. In rev-vdW-DF2, 7 differences between them of over 0.2 eV (0.61 on average) were 25% off, and 100% had the right sign. So rev-vdW-DF2 missed our pass mark (0.2 eV and 25%, with differences under 50% off and 85% right in sign). Trends between faces are barely tested. No measured case had a halogen, a precursor or a large ligand, or was on Mo or a compound.", "That check is of clean faces. Among spectators only two values were checked, water's binding among O on Ru and CO's barrier to burning among O on Rh (with 0.44 of a layer, against the measured 0.5), and the mean absolute error was 0.18 eV (20% of the mean size) in rev-vdW-DF2, 0.33 (37%) in r²SCAN+rVV10, 0.18 (21%) in optB88-vdW and 0.27 (30%) in RPBE. These are too few for a pass.", "A lower arrangement may exist. A fragment that is no step's reactant has seldom had such a start.", "Of 161 random states and tops on covered faces, a search twice as long from another seed found one lower by over 0.1 eV for 29 (18%), by 1.12 eV at most, and only a higher one for 25. It found one for 1 of the 2 that had none.", "In 14 random cases with no spin in the narrower cells, VASP's r²SCAN+rVV10 gave the saddles' heights over their two ends within 0.008 eV of this program's on average (1.0% of their mean size), and 0.04 eV at worst."], "search": "The learned potential PET-MAD relaxed 112 starts, and then 64 changes to the lowest. The starts brought the free molecule down onto the layer, so a lower form may lie behind a barrier. Another learned potential relaxed the lowest again, with more starts. DFT relaxed 5 of the proposed structures.", "reaction": "SiHCl3(g) → SiHCl3*", "its_energy_eV": {"covered": {"rev-vdW-DF2": -0.73, "r²SCAN+rVV10": -1.12, "optB88-vdW": -0.74, "RPBE": 0.37, "range": "1.49 eV, 201% of their mean size (0.39 eV without RPBE)", "signs": "differ, but only by RPBE's"}}, "in_rev-vdW-DF2": {"bonded": "Cl to 1 Ru (×2)", "bonds_to_the_slab_Å": {"Cl4–Ru(l)": [2.5], "Cl5–Ru(l)": [2.5]}, "own_bonds_Å": {"Cl1–Si2": 2.02, "Si2–H3": 1.48, "Si2–Cl4": 2.08, "Si2–Cl5": 2.08}, "bader_charge_e": 0.0, "bader_charges_e": {"Cl1": -0.73, "Si2": 2.74, "H3": -0.6, "Cl4": -0.7, "Cl5": -0.7}, "work_function_eV": {"the_layer_alone": 5.37, "with_it": 4.17}, "wavenumbers_cm-1": "22 35 46 51 124 132 159 161 238 416 495 568 685 734 2219", "structure_Å": "Cl1 0.00 0.00 5.70; Si2 1.65 -1.16 5.85; H3 2.03 -1.42 7.25; Cl4 3.28 -0.24 4.93; Cl5 1.33 -3.00 4.93; Ru(l) 3.22 -0.07 2.43; Ru(l) 1.14 -3.00 2.43"}, "notes": ["So that value says nothing of the layer's effect, and isn't given."], "doubts": ["Some of these results are doubtful; see the notes after them."], "notes_on_the_results": {"doubts": ["SiHCl3* had the program's warning on its electronic state: changed order.", "In rev-vdW-DF2 2 of 5 starts of SiHCl3* didn't stay as they were. The lowest of those became SiCl2* + Cl* + H*, 2.80 eV below the given state, which may be short-lived.", "On PET-MAD 62 of 112 starts of SiHCl3* broke up, so it may split as it lands. Its state is only the lowest that stayed whole.", "The layer alone has a moment in r²SCAN+rVV10 that differs from rev-vdW-DF2's by over 2 μB, so that energy may include the slab's own magnetism.", "The layer alone had the program's warning on its electronic state: lower energy magnetic state, saddle point, unconfirmed state."]}, "run_times": ["a search for a fragment's layers with the learned potential PET-MAD (84 atoms): 1,444 s on 16 vCPUs (AMD EPYC).", "anneals by molecular dynamics, and relaxations with a learned potential, and not DFT (80 atoms): 125 s on one shared H100.", "relaxations with a learned potential, and not DFT, 2 runs (80 to 85 atoms): 1 to 20 s each on one shared H100.", "rev-vdW-DF2 relaxation of a slab in our DFT code, 9 runs (80 to 85 atoms): 174 to 716 s each on 16 vCPUs (AMD EPYC, Intel Xeon).", "rev-vdW-DF2 single point on a slab in our DFT code, with a search for lower electronic states, 4 runs (80 to 85 atoms): 50 to 867 s each on 16 vCPUs (AMD EPYC, Intel Xeon).", "a search for a fragment's poses with the learned potential PET-MAD (85 atoms): 577 s on 16 vCPUs (AMD EPYC).", "r²SCAN+rVV10 single point on a slab in our DFT code, with a search for lower electronic states, 4 runs (80 to 85 atoms): 225 to 2,840 s each on 16 vCPUs (AMD EPYC, Intel Xeon).", "optB88-vdW single point on a slab in our DFT code, with a search for lower electronic states, 2 runs (80 to 85 atoms): 55 to 60 s each on 16 vCPUs (AMD EPYC).", "RPBE single point on a slab in our DFT code, with a search for lower electronic states, 2 runs (80 to 85 atoms): 41 to 46 s each on 16 vCPUs (AMD EPYC).", "rev-vdW-DF2 force constants of an adsorbate by finite differences in our DFT code (85 atoms): 453 s on 16 vCPUs (AMD EPYC)."]}